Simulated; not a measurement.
{"title": "Cl* + H* → HCl(g), with one atom from each of two neighbouring top atoms that aren't dimerised (GeH–Cl and GeH–H) on otherwise H-covered Si(001)-2×1, with its top layer of Ge", "sort": "recombinative desorption", "process": "epitaxy on Si from the vapour, or its doping, pretreatment or contamination", "equation": "Cl* + H* → HCl(g)", "surface": "H-covered Si(001)-2×1, with its top layer of Ge: rows of dimers, of which one in eight is opened into two units like those of the dihydride. Each dangling bond bears H, except at the reacting site. The site is two neighbouring top atoms that aren't dimerised (Ge and Ge), of which the first bears Cl and the second H. Each also has an outer H. In this step one atom leaves each of the two, so that they can dimerise. Both can instead leave one of them, which for H₂ on Si has a far lower barrier, so this needn't be the face's own. In the equation, * marks a group on the surface.", "series": [{"series": "recombinative desorption, as the site changes (reaction: Cl* + H* → HCl(g); crystal: Si; face: (001)-2×1; cover of the other sites: H; top layers: with its top layer of Ge)", "what_changes": "the site", "here": "with one atom from each of two neighbouring top atoms that aren't dimerised (GeH–Cl and GeH–H)"}, {"series": "recombinative desorption, as the reaction changes (crystal: Si; face: (001)-2×1; cover of the other sites: H; site: two neighbouring top atoms that aren't dimerised; top layers: with its top layer of Ge)", "what_changes": "the reaction", "here": "Cl* + H* → HCl(g), with one atom from each of two neighbouring top atoms that aren't dimerised (GeH–Cl and GeH–H)"}, {"series": "recombinative desorption, as the top layers change (reaction: Cl* + H* → HCl(g); crystal: Si; face: (001)-2×1; cover of the other sites: H; site: two neighbouring top atoms that aren't dimerised)", "what_changes": "the top layers", "here": "with its top layer of Ge, with one atom from each of two neighbouring top atoms that aren't dimerised (GeH–Cl and GeH–H)"}], "method": {"slab": "The slab has 7 atomic layers, and was built at the bulk's r²SCAN+rVV10 lattice constants. Its lowest two layers are held, as is the underside's ending of H. The top's reconstruction and cover were chosen, and weren't tested against others. For this record DFT relaxed all but the 64 held atoms of the slab's 162 (Ge₁₆Si₉₆H₄₉Cl), in a periodic cell of 15.37 by 15.37 Å at 90° (2.36 nm²) that is 25 Å high.", "dft": "Plane-wave PAW DFT in our DFT code, with a cutoff of 510 eV (around which the plane waves fade out), the single k-point (0.25, 0.25), Gaussian smearing of 0.02 eV and a dipole correction. Each gas is one molecule in a box, at the same cutoff. Structures were converged on r²SCAN+rVV10's own forces, to 0.03 eV/Å unless a doubt says otherwise, by our optimiser, in which a learned potential only chooses the next point. Each energy is then a single point with a search for lower electronic states, magnetic ones included. The values in HSE06-D3(BJ), rev-vdW-DF2, RPBE and ωB97M-V are such single points on r²SCAN+rVV10's structures, and not those methods' own minima or saddles. RPBE has no dispersion term, so can put a state that dispersion binds, as it does a large adsorbed molecule, far too high.", "search": "Paths were searched with the potential PET-MAD (PET-MAD-S 1.6, learned from r²SCAN without spin), with D3(BJ) added. From 1 choice of reacting atoms it relaxed 283 poses with the bonds half made, tried to climb from 1 of them to saddles, and drove the bonds from 30 other starts, and found 31 paths, repeats included. One of the lowest paths was then tried in DFT. A path, or another reaction altogether, may exist.", "zero_point_terms": "They are harmonic, from the vibrations of 10 atoms at and around the reacting bonds, with all the others held. Each is for r²SCAN+rVV10's own states, and needn't suit a method whose value is between others."}, "known_errors": ["This sort of step missed our check against measurements. Against 6 measured barriers to the desorption of H₂ from Si, Ge and diamond, and of HCl and HBr from Ge, with zero-point terms added and the lowest of our mechanisms for each, r²SCAN+rVV10 was off by 0.33 eV on average (15% of their mean size), and too high in 4. On the same structures the error was 0.34 eV (15%) in HSE06-D3(BJ), 0.43 eV (19%) in rev-vdW-DF2, 0.49 eV (21%) in RPBE. Of 8 differences over 0.3 eV between those cases, r²SCAN+rVV10 had the right sign in 8, and was off by 0.63 eV (39%) on average. Most of the references rest on desorption peaks with an assumed prefactor, and are uncertain by about 15%. The largest misses, on diamond, are each for one mechanism. ", "In 94 random steps of this kind, a second search with two to four times the tries found a path more than 0.1 eV lower, or one with no barrier, in 6, where barriers averaged 1.0 eV. Six slower ones hadn't ended, and neither search can find a mechanism that wasn't among its routes.", "On our structures, mostly of non-metals, VASP's single points repeated 133 of r²SCAN+rVV10's barriers to 0.008 eV on average (1% of their mean size), and 159 reaction energies to 0.012 eV (1%). A finer k-mesh moved such values by under 0.01 eV on average (under 1%), and by 0.17 eV at most.", "Energies are electronic ones, extrapolated to no smearing, with no zero-point, thermal or entropy terms and no spin–orbit coupling. They hold for this slab and coverage, and the slab's size wasn't varied for this case."], "reacting_bonds": {"where_the_product's_search_began": "the two groups join and leave", "bonds_to_form": ["Cl162–H161"], "bonds_to_break": ["Ge12–H161"], "pairs_that_the_search_drew_together": ["Ge11–Ge12"], "bonds_free_to_break_or_stay": ["Ge11–Cl162"]}, "outcome": "No path for this step was found, so the barrier is unknown. One search ended thus: “It reacted in another way first.” The product is the lowest that a separate search with the potential found, relaxed by DFT.", "values": [{"quantity": "barrier", "definition": "No path was found.", "eV": null}, {"quantity": "reaction energy", "definition": "The energy of the products apart less that of the surface before the step. It's negative where the step releases energy.", "eV": {"r²SCAN+rVV10": 0.47, "HSE06-D3(BJ)": 0.49, "rev-vdW-DF2": 0.42, "RPBE": -0.01, "ωB97M-V": 0.5}, "agreement": "The slab's 4 methods with dispersion agree on the sign, and span 0.08 eV, or 17% of r²SCAN+rVV10's value.", "zero_point_term_to_add_eV": {"r²SCAN+rVV10": -0.06}}], "states": {"about": "All of these are r²SCAN+rVV10's, unless a key names another method. An atom's number is its place in the cell, and a bonded neighbour is any atom within about 1.3 times the sum of the covalent radii, which at a saddle can be a mere contact. Energies count from the surface before the step, with any arriving gas far away. Stiff vibrations are the harmonic ones above 1300 cm⁻¹, of the atoms around the reacting bonds alone. Bader's charges are left out where their basins were doubtful, and on a slab with covalent bonds between like atoms, where their signs can mislead. Löwdin's are on another scale, and are too positive by the electrons that their orbitals miss, as their mean shows. A slab's gap and edges are those of the whole thin slab at its k-points, surface states and underside included, so they aren't the material's own. Those points omit Γ, so they can overstate even the slab's gap, and serve only to compare states. Where a molecule has no bound empty level, its LUMO is a state of its box. The dipole is the whole cell's, and is positive where its positive end is on top.", "in_order": [{"state": "the surface before the step", "is": "a minimum", "energy_eV": 0.0, "lengths_Å": {"Cl162–H161": 2.6, "Ge12–H161": 1.52, "Ge11–Ge12": 4.32, "Ge11–Cl162": 2.19}, "stiff_vibrations_per_cm": [2074, 2085, 2150], "bonded_neighbours_Å": {"Ge11": "H145 1.54, Cl162 2.19, Si27 2.38, Si23 2.38", "Ge12": "H161 1.52, H146 1.53, Si24 2.37, Si28 2.37", "H161": "Ge12 1.52", "Cl162": "Ge11 2.19"}, "loewdin_charges_e": {"Ge11": 0.35, "Ge12": 0.12, "H161": -0.01, "Cl162": -0.27, "mean of all atoms": 0.04}, "gap_eV": {"r²SCAN+rVV10": 2.0, "HSE06-D3(BJ)": 2.46}, "band_edges_from_the_vacuum_eV": {"r²SCAN+rVV10": {"highest_filled": -5.46, "lowest_empty": -3.46}, "HSE06-D3(BJ)": {"highest_filled": -5.69, "lowest_empty": -3.24}}, "dipole_e_Å": 0.03}, {"state": "the surface after the step", "is": "a minimum", "lengths_Å": {"Ge11–Ge12": 2.49}, "stiff_vibrations_per_cm": [2062, 2068], "bonded_neighbours_Å": {"Ge11": "H145 1.54, Si23 2.38, Si27 2.38, Ge12 2.49", "Ge12": "H146 1.54, Si28 2.38, Si24 2.38, Ge11 2.49"}, "loewdin_charges_e": {"Ge11": 0.05, "Ge12": 0.05, "mean of all atoms": 0.04}, "gap_eV": {"r²SCAN+rVV10": 2.01, "HSE06-D3(BJ)": 2.47}, "band_edges_from_the_vacuum_eV": {"r²SCAN+rVV10": {"highest_filled": -5.29, "lowest_empty": -3.28}, "HSE06-D3(BJ)": {"highest_filled": -5.52, "lowest_empty": -3.05}}, "dipole_e_Å": 0.25}, {"state": "the leaving gas", "is": "a molecule of HCl", "lengths_Å": {"Cl162–H161": 1.28}, "stiff_vibrations_per_cm": [2972], "bonded_neighbours_Å": {"H161": "Cl162 1.28", "Cl162": "H161 1.28"}, "loewdin_charges_e": {"H161": 0.28, "Cl162": -0.19, "mean of all atoms": 0.05}, "homo_lumo_gap_eV": {"r²SCAN+rVV10": 7.77, "HSE06-D3(BJ)": 8.29}}]}, "structures": {"about": "Positions in Å of the reacting groups and the atoms that hold them, with the vacuum along +z. The slab is periodic in its plane, so two bonded atoms may be printed a cell apart. The minima and saddles are r²SCAN+rVV10's.", "the surface before the step": "Ge11 7.34 7.69 15.06; Ge12 11.66 7.69 15.14; Si23 7.74 5.73 13.77; Si24 11.49 5.76 13.76; Si27 7.74 9.64 13.77; Si28 11.49 9.61 13.76; H145 5.84 7.69 15.37; H146 13.06 7.69 15.77; H161 10.63 7.69 16.26; Cl162 8.17 7.69 17.08", "the surface after the step": "Ge11 8.36 7.69 15.04; Ge12 10.85 7.69 15.04; Si23 7.79 5.77 13.76; Si24 11.43 5.77 13.76; Si27 7.79 9.61 13.76; Si28 11.43 9.61 13.76; H145 7.80 7.69 16.46; H146 11.42 7.69 16.46"}, "run_times": ["relaxations with the learned potential PET-MAD and D3(BJ) (162 atoms): 39 s on 8 vCPUs (Intel Xeon).", "search for the step's paths with the learned potential PET-MAD and D3(BJ), 2 runs (162 atoms): 764 to 2,189 s each on 16 vCPUs (AMD EPYC).", "r²SCAN+rVV10 relaxation in our DFT code, with the learned potential PET-MAD choosing the steps, 2 runs (160 to 162 atoms): 62 to 100 s each on 16 vCPUs (AMD EPYC).", "r²SCAN+rVV10 single point in our DFT code, with a search for lower electronic states, 3 runs (160 to 162 atoms): 106 to 299 s each on 16 vCPUs (AMD EPYC).", "r²SCAN+rVV10 search for saddles and their ends in our DFT code, with the learned potential PET-MAD choosing the steps, 2 runs (162 atoms): 1,798 to 2,561 s each on 16 vCPUs (AMD EPYC).", "search for the lowest product with the learned potential PET-MAD and D3(BJ) (162 atoms): 259 s on 16 vCPUs (AMD EPYC).", "r²SCAN+rVV10 relaxation of a molecule in our DFT code, with the learned potential PET-MAD choosing the steps (2 atoms): 16 s on 8 vCPUs (AMD EPYC).", "r²SCAN+rVV10 single point of a molecule in our DFT code, with a search for lower electronic states (2 atoms): 14 s on 8 vCPUs (AMD EPYC).", "rev-vdW-DF2 single point of a molecule in our DFT code, with a search for lower electronic states (2 atoms): 14 s on 8 vCPUs (AMD EPYC).", "RPBE single point of a molecule in our DFT code, with a search for lower electronic states (2 atoms): 6 s on 8 vCPUs (AMD EPYC).", "HSE06-D3(BJ) single point of a molecule in our DFT code, with a search for lower electronic states (2 atoms): 11 s on 8 vCPUs (AMD EPYC).", "ωB97M-V single point of a molecule in our DFT code, with a search for lower electronic states (2 atoms): 23 s on 8 vCPUs (AMD EPYC).", "rev-vdW-DF2 single point in our DFT code, with a search for lower electronic states, 2 runs (160 to 162 atoms): 69 to 111 s each on 16 vCPUs (AMD EPYC, Intel Xeon).", "RPBE single point in our DFT code, with a search for lower electronic states, 2 runs (160 to 162 atoms): 55 to 56 s each on 16 vCPUs (AMD EPYC).", "HSE06-D3(BJ) single point in our DFT code, with a search for lower electronic states, 2 runs (160 to 162 atoms): 22 to 28 s each on one H200.", "ωB97M-V single point in our DFT code, with a search for lower electronic states, 2 runs (160 to 162 atoms): 73 to 80 s each on one H200.", "r²SCAN+rVV10 force constants by finite differences in our DFT code, 2 runs (160 to 162 atoms): 581 to 818 s each on 16 vCPUs (AMD EPYC).", "r²SCAN+rVV10 force constants by finite differences in our DFT code (2 atoms): 21 s on 8 vCPUs (AMD EPYC)."]}